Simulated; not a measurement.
{"formula": "LiURuO6", "space_group": "P-31c", "property": "band gap", "method": {"name": "HSE06, without phonons or spin–orbit coupling", "program": "dft", "known_error": "In our one test on a magnet of a 4d or 5d metal HSE06's gap was about 2 eV wider than the measured one, and in 44 magnetic insulators of 3d metals it missed by 0.7 eV on average."}, "notes": ["Spin–orbit coupling, which is left out, may change this gap.", "The remaining notes are on the crystal's structure and ground state.", "The magnetic orders were compared without spin–orbit coupling, which is strong on Ru, and can change which is lowest.", "r²SCAN can choose the wrong magnetic order, or give one to a crystal that really has none."], "structure": {"cell": {"a": 5.038, "c": 9.309}, "sites": [["Li", "2c", "1/3", "2/3", 0.25], ["U", "2b", 0, 0, 0], ["Ru", "2d", "2/3", "1/3", 0.25], ["O", "12i", 0.0228, 0.3477, 0.6307]], "relaxed_in": "r²SCAN", "starting_structure": "a calculated one from the Alexandria database"}, "values": {"band_gap_eV": 2.22, "gap_type": "indirect", "valence_top_at": "L", "conduction_bottom_at": "Γ", "least_direct_gap_eV": 2.44, "least_direct_gap_at": "L", "band_gap_with_spin_orbit_eV": null}, "ground_state": {"method": "r²SCAN", "program": "dft", "energy_above_hull_meV_per_atom": 29, "band_gap_eV": 1.03, "band_gap_with_spin_orbit_eV": 0.94, "magnetic_order": "antiferromagnetic"}, "notes_on_the_results": {"notes": ["HSE06 with spin–orbit coupling isn't set up here for magnets. The change that the coupling makes in r²SCAN would leave a gap of 2.13 eV, but what it does to this partly filled shell there needn't hold in HSE06."]}, "run_times": {"this_property": ["HSE06 single point with band energies (18 atoms, 48 k-points, bands at 2 k-points, spin-polarised): 2.1 min on 16 vCPUs (Intel Xeon)."]}}